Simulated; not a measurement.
{"formula": "Ce2PaUN4", "space_group": "P2/m", "property": "magnetic ground state among collinear orders", "method": {"name": "r²SCAN", "program": "dft", "known_error": "On compounds of Ce, Yb and the actinides in our tests, it told rightly whether a magnet has a net moment or is an antiferromagnet in 29 of 41, and gave moments to 30 of 43 that have no magnetic order. Its competing phases and elements may have used any of our builds. Put on one zero, their energies agreed within 0.13 meV per atom in nine of ten, but about one magnetic run in fifty ended in another state."}, "notes": ["The moments are spins alone, and a site's is that within a sphere whose radius is about 0.4 of its atom's shortest bond.", "A label such as Ce1 counts that element's sites, in the structure's order.", "The values with spin–orbit coupling rest on a further run, with no atom moved and the spins started along c. All the others leave it out. A small change in Ce's spin doesn't show that the coupling matters little.", "Few compounds of Pa have been made, so a missing competing phase is likelier than usual.", "r²SCAN leaves the 4f electron of trivalent Ce at the Fermi level, which can make an insulator a metal. A partly filled 4f shell has several states in r²SCAN, and a calculation can end in one that is up to 0.1 eV per atom above the lowest.", "A partly filled 5f shell has several states in r²SCAN, and a calculation can end in one that is up to 0.1 eV per atom above the lowest, with another gap and another ranking of the magnetic orders. In our tests, r²SCAN's volumes for metals with moments on uranium ran from 4% too small to 7% too large. In our tests against measurement, r²SCAN bound U₂N₃ too strongly, by 0.12 to 0.15 eV per atom, though it had UN's formation energy right.", "The moments on uranium are the spins alone, without the orbital moment, which opposes the spin and is usually as large or larger. The real moments on uranium, and their order, may be quite different, and in many such metals they vanish.", "DFT can miss strong correlation in the 5f bands of protactinium and uranium, so the real states at the Fermi level may be quite different.", "r²SCAN can give a metal moments that are too large, or that the real one lacks, and can choose the wrong order.", "The moment on Ce is the spin alone, without the orbital moment, which opposes the spin and is usually larger."], "caution": "Some of these results are doubtful; see the notes after them.", "structure": {"cell": {"a": 6.143, "b": 3.542, "c": 6.121, "beta": 109.55}, "sites": [["Ce", "1a", 0, 0, 0], ["Ce", "1f", 0, 0.5, 0.5], ["Pa", "1e", 0.5, 0.5, 0], ["U", "1g", 0.5, 0, 0.5], ["N", "2m", 0.2792, 0, 0.7624], ["N", "2n", 0.2805, 0.5, 0.2598]], "relaxed_in": "r²SCAN", "starting_structure": "a calculated one from the Alexandria database"}, "values": {"magnetic_order": "antiferromagnetic", "kind_of_order_is_decided_in_this_method": false, "net_moment_μB_per_formula_unit": 0.0, "site_moments_μB": {"Ce1": [0.61, -0.61], "Ce2": [0.64, -0.64], "Pa": [0.06, -0.06], "U": [1.33, -1.33]}, "with_spin_orbit": {"sizes_of_spin_moments_μB": {"Ce": 0.59, "U": 1.1}}, "without_it_on_the_same_k_points": {"sizes_of_spin_moments_μB": {"Ce": 0.62, "U": 1.32}}, "list_of_orders": [{"order": "Ce opposed to U (spins opposed in none of the U–U pairs at 3.53 Å, none at 6.12 Å, none of the Ce1–Ce2 pairs at 3.54 Å and all of the Ce2–U pairs at 3.53 Å)", "energy_meV_per_magnetic_atom": -1.0}, {"order": "spins opposed in none of the U–U pairs at 3.53 Å, none at 6.12 Å, all of the Ce1–Ce2 pairs at 3.54 Å and all of the Ce2–U pairs at 3.53 Å", "energy_meV_per_magnetic_atom": 0}, {"order": "the ground state's order (spins opposed in all of the U–U pairs at 3.53 Å, all at 6.12 Å, half of the Ce1–Ce2 pairs at 3.54 Å and half of the Ce2–U pairs at 3.53 Å)", "energy_meV_per_magnetic_atom": 5.1}]}, "ground_state": {"method": "r²SCAN", "program": "dft", "energy_above_hull_meV_per_atom": 8}, "notes_on_the_results": {"notes": ["By their coarse meshes of k-points, the list's energies can be several meV off.", "The magnetic order is undecided, since the lowest states are too close to rank with confidence. One of them has a net moment of 1.0 μB per formula unit, and the values are for another. U spins are opposed in all of the U–U pairs at 3.54 Å. Ce spins are opposed in half of the Ce1–Ce2 pairs at 3.54 Å and in all of the Ce1–Ce1 pairs at 3.54 Å. The spins form alternating (111) layers, 2.5 Å apart.", "This is the lowest state found from 16 collinear starts. The list's distances and energies, per Ce or U atom, are from rougher runs with fewer k-points, on the structure relaxed from parallel spins. With the two compared states relaxed and with the full k-points, this state lies 2.1 meV per Ce or U atom below the state that parallel spins led to. The order that is lowest in the list has no final run to set against this one, so the pattern of the opposed spins is in doubt. Some spins of a parallel start turned over by themselves, so there is no relaxed parallel state to compare with. The list leaves out further states, from +5.7 up.", "In its magnetic order, a distortion strains the crystal by up to 0.3% and shifts atoms by up to 0.03 Å, which is averaged out in the structure that is given. Before that averaging, U has 6 N (2 at 2.38, 2 at 2.42 and 2 at 2.44 Å); Ce1 has 6 N (4 at 2.59 and 2 at 2.62 Å)."]}}